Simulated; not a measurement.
{"formula": "Rb2CaCdP2", "space_group": "Ibam", "property": "Bader charges", "method": {"name": "r²SCAN+rVV10, with Bader's analysis of the density", "program": "our DFT code", "known_error": "In our tests on over 100 crystals, our DFT code's and VASP's mean charges of an element differed by 0.01 e in the median, and by about 0.3 e at most, in perchlorates, where our DFT code's match a calculation with all the electrons."}, "notes": ["A Bader charge is not an oxidation state: in a salt it's usually smaller, and in an alloy it also counts how the atoms share the space.", "Our own script averages the atoms' charges, and gives any maximum of the density on a bond between two like atoms of a non-metal or metalloid to those atoms.", "The remaining notes are on the crystal's structure and ground state.", "The gap in r²SCAN+rVV10 is typically 20 to 30% too narrow, by our tests."], "values": {"mean_charges_e": {"Rb": 0.73, "Ca": 1.36, "Cd": 0.45, "P": -1.64}, "mean_basin_volumes_Å3": {"Rb": 30.4, "Ca": 14.8, "Cd": 21.4, "P": 40.0}}, "structure": {"cell": {"a": 6.699, "b": 15.554, "c": 6.793}, "sites": [["Rb", "8j", 0.2284, 0.3183, 0], ["Ca", "4a", 0, 0, 0.25], ["Cd", "4b", 0.5, 0, 0.25], ["P", "8j", 0.2371, 0.5928, 0]], "relaxed_in": "r²SCAN+rVV10", "starting_structure": "a calculated one from the Alexandria database"}, "ground_state": {"method": "r²SCAN+rVV10", "program": "our DFT code", "energy_above_hull_meV_per_atom": 0, "magnetic_order": "none"}, "run_times": {"this_property": ["Our DFT code, r²SCAN+rVV10 single point with Bader charges (12 atoms, 120 k-points): 56 s on 4 vCPUs (Intel Xeon)."]}}